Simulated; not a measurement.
{"formula": "BaPdAl4", "space_group": "Pmma", "property": "orbital make-up of the electronic states", "method": {"name": "r²SCAN, with Löwdin's projections of the states", "program": "our DFT code", "known_error": "In our tests on 61 crystals, our DFT code and VASP agreed within 0.05 eV on a centre and 1 point on a share nine times in ten, but another choice of orbitals often changes a share by 10 to 60% of itself, and typically moves a centre by 0.1 eV, or by 0.3 for an early metal's d and 0.7 for a metal's p."}, "notes": ["Our DFT code projects the states on free atoms' orbitals, made orthogonal by Löwdin's method, and our own script averages over energy, so counts and shares are approximate.", "A shell's centre is the mean energy of the middle 80% of its filled states, over all its element's atoms, and its marks are the means around their 10% and 90% points. Its count includes its share of the bonds, so a formally empty shell has one too.", "Energies are from the Fermi level, and states are counted down to −12 eV, or −17 for Ba 5p and Al 3p. A shell may have gaps between its marks, so its centre is a mean and needn't be a level. Weight in a distant band can pull a mark far out, and the centre too.", "Densities of states are of both spins, and are converged to about 5%, except beside narrow peaks and in dips. Those at the Fermi level are averaged over about 0.1 eV, so beside a steep edge they take in its tail.", "The rest of the states lies in shells that aren't named, such as most elements' outer s, or in no orbital, as between the atoms. Most metals' empty p shells aren't projected on, so their neighbours' counts and shares take in part of that weight.", "The empty d shell of Ba is projected on for the shares, and not for the counts.", "The d shell of Ba is wide enough to take in part of the neighbours' states, so its weight at the Fermi level can be too high.", "These states are calculated without spin–orbit coupling, which would split Ba 5p."], "structure": {"cell": {"a": 7.872, "b": 4.168, "c": 8.038}, "sites": [["Ba", "2e", 0.25, 0, 0.4093], ["Pd", "2e", 0.25, 0, 0.8321], ["Al", "2a", 0, 0, 0], ["Al", "2f", 0.25, 0.5, 0.0592], ["Al", "4j", 0.0641, 0.5, 0.7572]], "relaxed_in": "r²SCAN", "starting_structure": "a calculated one from the Alexandria database"}, "values": {"filled_shells": {"Ba 5p": {"electrons_per_atom": 5.9, "centre_eV": -13.88, "lower_mark_eV": -14.1, "upper_mark_eV": -13.2}, "Pd 4d": {"electrons_per_atom": 9.3, "centre_eV": -4.72, "lower_mark_eV": -6.0, "upper_mark_eV": -3.0}, "Al 3p": {"electrons_per_atom": 2.3, "centre_eV": -3.36, "lower_mark_eV": -8.0, "upper_mark_eV": -0.8}}, "states_at_the_fermi_level_per_eV_per_atom": 0.26, "mean_states_per_eV_per_atom_in_ranges_from_the_fermi_level": {"−1.5 to 0 eV": 0.36, "−0.3 to 0 eV": 0.26, "0 to 0.3 eV": 0.3, "0 to 1.5 eV": 0.4}, "shares_at_the_fermi_level_percent": {"Al 3p": 52, "Ba 5d": 20, "Pd 4d": 7, "the rest": 21}, "states_at_the_fermi_level_per_eV_per_atom_of_its_element": {"Ba 5d": 0.32, "Pd 4d": 0.11, "Al 3p": 0.21}}, "ground_state": {"method": "r²SCAN", "program": "our DFT code", "energy_above_hull_meV_per_atom": 32, "magnetic_order": "none"}, "notes_on_the_results": {"notes": ["Within 1.5 eV of the Fermi level the density of states, per eV and atom and averaged over about 0.1 eV, is highest (0.58) at the upper end of that range. Within 1.5 eV of the Fermi level it is lowest (0.24) at −0.45 eV."]}, "run_times": {"this_property": ["Our DFT code, r²SCAN single point with density of states, 2 runs (12 atoms, 225 k-points, 1,152-point k-mesh for the density of states): 22 to 30 s each on 16 vCPUs (AMD EPYC).", "Of these, the runs added for the analysis of the shells (methods run: r²SCAN) used 5.9 vCPU-minutes.", "Of these, the runs added for the analysis of the Fermi level (methods run: r²SCAN) used 8.0 vCPU-minutes.", "A calculation may also rest on runs that weren't added for it."]}}